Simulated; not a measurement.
{"formula": "Zr3NbRh2", "space_group": "P4/mmm", "property": "plasma frequency and Fermi velocity", "method": {"name": "r²SCAN", "program": "The DFT code and BoltzTraP2 26.3.1", "known_error": "In our tests on 28 metals, its plasma frequencies missed the measured ones by 13% in the median and were mostly too high, most of all in the magnets Fe and FeSn, at 1.7 and 2.6 times the measured."}, "notes": ["BoltzTraP2 interpolated the bands from 459 irreducible k-points. The sums over the Fermi surface are at 300 K, without spin–orbit coupling. The plasma frequency is Drude's, unscreened. All electrons are taken to have one mean free path λ, which isn't calculated. Correlations that make electrons heavier are left out."], "values": {"plasma_frequency_eV": 4.29, "rms_fermi_velocity_1e5_m_per_s": 4.36, "resistivity_times_mean_free_path_1e-16_ohm_m2": 12.2, "lowest_plasma_frequency_eV": 2.83, "highest_plasma_frequency_eV": 4.86, "resistivity_times_mean_free_path_along_best_axis_1e-16_ohm_m2": 9.54, "resistivity_times_mean_free_path_along_worst_axis_1e-16_ohm_m2": 28.3}, "structure": {"cell": {"a": 3.324, "c": 10.043}, "sites": [["Zr", "1a", 0, 0, 0], ["Zr", "2g", 0, 0, 0.3235], ["Nb", "1d", 0.5, 0.5, 0.5], ["Rh", "2h", 0.5, 0.5, 0.1541]], "relaxed_in": "r²SCAN", "starting_structure": "a calculated one from the Alexandria database"}, "ground_state": {"method": "r²SCAN", "program": "dft", "energy_above_hull_meV_per_atom": 42, "magnetic_order": "none"}, "notes_on_the_results": {"notes": ["The plasma frequency is 4.86 eV in the ab plane and 2.83 along c, with a root mean square of 4.29. On their own k-mesh, these sums have 0.69 states per eV and atom at the Fermi level.", "The resistivity times λ is 9.54 × 10⁻¹⁶ Ω m² in the ab plane and 28.3 along c, with a harmonic mean of 12.2."]}, "run_times": {"this_property": ["r²SCAN single point with band energies, 4 runs (6 atoms, 392 k-points): from 12 s (bands at 84 k-points) to 30 s (bands at 320 k-points) on 4 vCPUs (AMD EPYC), summing to 89 s.", "r²SCAN single point with band energies (6 atoms, 392 k-points, bands at 459 k-points): 10 s on 16 vCPUs (AMD EPYC).", "BoltzTraP2, band interpolation and Boltzmann transport, 3 runs (6 atoms): from 5 s (6 bands, 84 irreducible k-points) to 7 s (7 bands, 459 irreducible k-points) on 4 vCPUs (AMD EPYC), summing to 18 s.", "Together these used 9.8 vCPU-minutes."]}}